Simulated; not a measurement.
{"formula": "Rh6Zn5Sb", "space_group": "Immm", "property": "relaxed structure and formation energy", "method": {"name": "r²SCAN", "program": "dft", "known_error": "On alloys and other crystals with few anions or none in our tests, it missed measured formation enthalpies by 0.05 eV per atom and volumes by 1.5% on average. Its competing phases and elements may have used any of our builds. Put on one zero, their energies agreed within 0.13 meV per atom in nine of ten, but about one magnetic run in fifty ended in another state."}, "notes": ["A learned potential took the relaxation's first steps, and DFT finished it. No distortion of lower symmetry was looked for, except any that an order of spins or orbitals brings, so the crystal may be unstable against one.", "The values with spin–orbit coupling rest on a further run, with no atom moved. All the others leave it out.", "The hull is built from a list of measured and predicted phases of these elements, in the same method. Most of those were relaxed by a learned potential and then loosely by DFT, which in a few left the potential's cell as it was.", "In our tests the cohesive energies of 22 transition metals missed by 0.4 eV per atom on average, and a compound carries its elements' errors in proportion.", "The states at the Fermi level are averaged over about 0.1 eV.", "A label such as Rh1 counts that element's sites, in the structure's order.", "The formation energy is relative to fcc Rh, hcp Zn and rhombohedral Sb.", "Our list of phases has no other structure of this formula, so none was compared."], "values": {"formation_energy_eV_per_atom": -0.505, "energy_above_hull_meV_per_atom": 0, "cohesive_energy_eV_per_atom": 4.05, "band_gap_eV": 0.0, "states_at_fermi_level_per_eV_per_atom": 0.3, "unenhanced_sommerfeld_coefficient_mJ_per_K2_per_mol_of_atoms": 0.71, "density_g_per_cm3": 10.66, "volume_Å3_per_atom": 13.84, "magnetic_order": "none", "formation_energy_with_spin_orbit_eV_per_atom": -0.502, "band_gap_with_spin_orbit_eV": 0.0, "states_at_fermi_level_with_spin_orbit_per_eV_per_atom": 0.3, "dimensions_of_bonding": 3, "is_polar": false, "nearest_neighbours_Å": {"Rh–Zn": 2.56, "Rh–Sb": 2.61}, "neighbours": {"Rh1": "6 Zn (2 at 2.61, 2 at 2.62 and 2 at 2.69 Å), 2 Sb at 2.63 Å and 6 Rh (1 at 3.00, 4 at 3.02 and 1 at 3.05 Å)", "Rh2": "7 Zn (1 at 2.56, 1 at 2.61 and 5 at 2.62 Å), 1 Sb at 2.61 Å and 6 Rh (3 at 3.02, 1 at 3.03 and 2 at 3.04 Å)", "Zn1": "8 Rh at 2.61 Å, 2 Sb at 3.02 Å and 4 Zn at 3.03 Å", "Zn2": "8 Rh at 2.62 Å and 6 Zn (2 at 2.96 and 4 at 3.03 Å)", "Zn3": "8 Rh (2 at 2.56, 4 at 2.62 and 2 at 2.69 Å), 4 Zn (2 at 2.96 and 2 at 3.03 Å) and 2 Sb at 3.08 Å", "Sb": "8 Rh (4 at 2.61 and 4 at 2.63 Å) and 6 Zn (2 at 3.02 and 4 at 3.08 Å)"}, "lowest_mixture_of_other_formulas": [{"formula": "Rh4Zn3Sb", "space_group": "I4/mmm", "share_of_atoms": 0.667, "formation_energy_eV_per_atom": -0.509, "structure_is_from": "Alexandria"}, {"formula": "RhZn", "space_group": "Pm-3m", "share_of_atoms": 0.333, "formation_energy_eV_per_atom": -0.436, "structure_is_from": "the Materials Project"}], "energy_above_that_mixture_meV_per_atom": -20}, "structure": {"cell": {"a": 4.278, "b": 6.05, "c": 12.833}, "sites": [["Rh", "4g", 0, 0.2482, 0], ["Rh", "8l", 0, 0.2503, 0.3341], ["Zn", "2b", 0, 0.5, 0.5], ["Zn", "4i", 0, 0, 0.1677], ["Zn", "4j", 0.5, 0, 0.327], ["Sb", "2c", 0.5, 0.5, 0]], "relaxed_in": "r²SCAN", "before_relaxation": {"source": "a calculated one from the Alexandria database", "space_group": "Immm", "cell": {"a": 4.328, "b": 6.121, "c": 12.973}, "sites": [["Rh", "4g", 0, 0.2493, 0], ["Rh", "8l", 0, 0.2495, 0.3343], ["Zn", "2b", 0, 0.5, 0.5], ["Zn", "4i", 0, 0, 0.1673], ["Zn", "4j", 0.5, 0, 0.3268], ["Sb", "2c", 0.5, 0.5, 0]]}}, "notes_on_the_results": {"notes": ["The relaxed crystal is itself among the listed phases, one from Alexandria.", "No lower state came from starting with parallel spins."]}, "run_times": {"relaxation_and_ground_state": ["The learned potential PET-MAD, first guess at the structure, which DFT may not use (12 atoms): 14 s on 4 vCPUs (AMD EPYC).", "r²SCAN single point, 5 runs (12 atoms): from 12 s (192 k-points, light settings) to 28 s (540 k-points) on 4 vCPUs (AMD EPYC), summing to 98 s.", "r²SCAN relaxation (12 atoms, 240 k-points, 5 steps): 13 s on 16 vCPUs (AMD EPYC).", "r²SCAN single point with band energies (12 atoms, 243 k-points, bands at 220 k-points): 16 s on 16 vCPUs (AMD EPYC).", "r²SCAN single point with density of states (12 atoms, 135 k-points, 1,080-point k-mesh for the density of states): 15 s on 16 vCPUs (AMD EPYC).", "r²SCAN+SOC single point with density of states (12 atoms, 135 k-points, 1,080-point k-mesh for the density of states): 38 s on 16 vCPUs (AMD EPYC).", "Together these used 29 vCPU-minutes."]}}